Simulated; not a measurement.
{"formula": "Ge", "crystal": "Ge", "space_group": "Fd-3m", "property": "how much a point defect lowers the lattice thermal conductivity", "of": {"defect": "Cl on Ge's site", "site": "8a (0.125, 0.125, 0.125)", "charge": -1, "unpaired_electrons": 0, "masses_amu": {"Cl": 35.4, "Ge": 72.6}, "1e20_per_cm3_as_percent_of_the_atoms": 0.23}, "method": {"programs": "VASP 6.6.1, with our own scripts for the relaxations and force constants", "steps": ["The defect's spin and starting structure were taken from a separate search of ours in VASP, among several structures. By that search's energies in r²SCAN, set against HSE06's band edges, this is its stable charge for Fermi levels from 0.43 to 0.75 eV above the valence-band top, in a gap of 0.76 eV.", "The aim was to relax it in r²SCAN in supercells of 64 and 216 sites, and in HSE06 and PBEsol in 64, in a uniform background charge, and to take its force constants from moving the nearby atoms by ±0.02 Å, for its scattering of phonons. The runs have a cutoff of 420 eV and one k-point, away from Γ, but for r²SCAN's relaxation in the small supercell, which has 4 symmetric ones."], "sites_in_the_supercells": {"small": 64, "large": 216}}, "no_result": "Relaxed in r²SCAN, in the small supercell with 4 symmetric k-points, its highest filled level lies only 0.02 eV below the lowest empty one of that spin. Its vibrations would then mix those levels, which force constants don't describe.", "structure": {"host": {"cell_in_Å": {"r²SCAN": {"a": 5.68}, "HSE06": {"a": 5.675}, "PBEsol": {"a": 5.701}}, "sites_in_r²SCAN": [["Ge", "8a", 0.125, 0.125, 0.125]], "origin_choice": 2, "starting_structure": "a measured one from the Crystallography Open Database"}}, "notes": ["VASP prints its BRMIX warning once in a charged cell's first, rough run, since that starts from neutral atoms' density. That one is harmless."], "run_times": ["r²SCAN relaxation in VASP, 2 runs (64 atoms): 114 to 1,506 s each on 32 vCPUs (AMD EPYC)."]}